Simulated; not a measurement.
{"formula": "Sr2MnAsO6", "space_group": "I4/m", "property": "Bader charges", "method": {"name": "r²SCAN+U (U = 1.7 eV on Mn), with Bader's analysis of the density", "program": "our DFT code", "known_error": "In our tests on over 100 crystals, our DFT code's and VASP's mean charges of an element differed by 0.01 e in the median, and by about 0.3 e at most, in perchlorates, where our DFT code's match a calculation with all the electrons."}, "notes": ["A Bader charge is not an oxidation state: in a salt it's usually smaller, and in an alloy it also counts how the atoms share the space.", "Our own script averages the atoms' charges, and gives any maximum of the density on a bond between two like atoms of a non-metal or metalloid to those atoms.", "The remaining notes are on the crystal's structure and ground state.", "In our tests on oxides, the gap in r²SCAN with a U missed measured ones by 0.5 eV on average, and was about as often too wide as too narrow.", "r²SCAN+U can choose the wrong magnetic order, or give one to a crystal that really has none."], "values": {"mean_charges_e": {"Sr": 1.63, "Mn": 1.85, "As": 2.85, "O": -1.33}, "mean_basin_volumes_Å3": {"Sr": 15.0, "Mn": 7.7, "As": 5.9, "O": 11.9}}, "structure": {"cell": {"a": 5.341, "c": 8.052}, "sites": [["Sr", "4d", 0, 0.5, 0.25], ["Mn", "2a", 0, 0, 0], ["As", "2b", 0, 0, 0.5], ["O", "4e", 0, 0, 0.2766], ["O", "8h", 0.2251, 0.2824, 0]], "relaxed_in": "r²SCAN+U (U = 1.7 eV on Mn)", "starting_structure": "a calculated one from the Alexandria database"}, "ground_state": {"method": "r²SCAN+U", "program": "our DFT code", "energy_above_hull_meV_per_atom": 99, "magnetic_order": "ferromagnetic"}, "notes_on_the_results": {"notes": ["The remaining notes are on the crystal's structure and ground state.", "The gap depends on the magnetic order: on the k-points of the final runs in r²SCAN+U, an order with opposed spins at +11.3 meV per Mn has a gap about 0.5 eV wider than the given order's."]}, "run_times": {"this_property": ["Our DFT code, r²SCAN+U single point with Bader charges (10 atoms, 8×8×8 k-mesh, spin-polarised): 19 s on 16 vCPUs (AMD EPYC)."]}}